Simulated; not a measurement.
{"material": "amorphous Mg₀.₆Si₀.₄O₁.₂N₀.₁₃ on 4H-SiC", "family": "amorphous insulators on GaN and silicon carbide", "design": {"channel": "4H-SiC", "host": "Mg", "guest": "Si", "share": 0.4, "nitrogen": 0.1}, "what": "one periodic stack of amorphous Mg₀.₆Si₀.₄O₁.₂N₀.₁₃ and 4H-SiC(0001), with two interfaces", "formula": "Mg30C120H24N8O70Si140", "method": "Quenched from the melt with the learned potential PET-MAD, and partly relaxed in r²SCAN with the channel's inner planes held. The barriers use this stack's line-up, HSE06 edges for the channel, and dielectric-dependent PBE0 edges for the vibrating glass. The channel is two mirrored halves, whose backs are capped with hydrogen and face each other across a gap.", "check_against_measurements": {"summary": "Barriers for holes were compared with 18 photoemission values from three groups, mostly of simple oxides on GaN. A change of insulator within one group's values was 0.63 eV off, against 1.03 eV for predicting no change, but among the metal oxides alone it was hardly better than predicting no change. Barriers for electrons failed the same check (1.6 eV off, no better than no change), and oxynitrides, the interface's own dipole and the other properties are unchecked.", "properties": {"barrier for holes": {"bar": "missed, with an error in a change of 0.63 eV, where 0.5 was allowed and predicting no change gives 1.03", "least_change_taken_as_resolved": "0.65 eV"}}, "failed": {"barrier for electrons": "an error in a change of 1.63 eV, against a bar of 0.50 and 1.60 for predicting no change"}}, "known_limit": "Against 12 measured cases on GaN and SiC, ten of this method's conduction edges were within about 0.8 eV, as often high as low. MgO's was about 3 eV too low, and that of an oxide of Al and Ti 1.5 eV too high. So a change in the barrier for electrons between insulators was no better than predicting none.", "caveats": ["By our own rule, a cell is partly crystallised if its cations' strongest Bragg peak is over half a perfect crystal's. Glassy ones have 0.15 to 0.4 of it, and some lie between.", "The hybrid's gaps of these glasses can miss those of real films by about 2 eV either way. Silica's is 9.9 eV against a measured 8.9 (Afanas'ev and Stesmans, 2000), and MgO's barriers on GaN are 2.3 eV for holes and 0.1 for electrons, against a measured 1.2 and 2.8 (Supardan and colleagues, 2019)."], "why_null": "On GaN, this method put the conduction edge about 3 eV too low for MgO, and 1.5 eV too high for an oxide of Al and Ti, so it gives no barrier for electrons for insulators like those.", "quench_ps": 13.8, "partly_crystallised": false, "strongest_bragg_peak_of_the_cations": 0.227, "barriers_ev": {"electrons": null, "holes": 1.001}, "r2scan_gap_at_one_k_point_ev": 0.192, "largest_force_left_ev_angstrom": 0.062, "structure_from_learned_potential": {"lattice_angstrom": [[9.228, 5.328, 0.0], [-9.228, 5.328, 0.0], [0.0, 0.0, 45.863]], "sites_fractional": [["Si", 0.0011, 0.5001, 0.6], ["Si", 0.1642, 0.8341, 0.5953], ["Si", 0.9949, 0.9961, 0.5956], ["Si", 0.1695, 0.331, 0.5996], ["Si", 0.3354, 0.6779, 0.601], ["Si", 0.3236, 0.1591, 0.5962], ["Si", 0.5005, 0.504, 0.597], ["Si", 0.6654, 0.8365, 0.5991], ["Si", 0.5014, 0.0087, 0.5977], ["Si", 0.6628, 0.3359, 0.5976], ["Si", 0.8295, 0.6672, 0.5954], ["Si", 0.8349, 0.1683, 0.5987], ["C", 0.1663, 0.6666, 0.585], ["C", 0.3325, 0.9999, 0.583], ["C", 0.1622, 0.1655, 0.5834], ["C", 0.3321, 0.5043, 0.5867], ["C", 0.5003, 0.8386, 0.585], ["C", 0.494, 0.3315, 0.5845], ["C", 0.6632, 0.6692, 0.5833], ["C", 0.831, 0.0005, 0.584], ["C", 0.6699, 0.1728, 0.5843], ["C", 0.8325, 0.4988, 0.5843], ["C", 0.998, 0.8336, 0.5816], ["C", 0.0038, 0.3345, 0.5859], ["Si", 0.1667, 0.6661, 0.5432], ["Si", 0.3334, 0.9999, 0.5421], ["Si", 0.1655, 0.1666, 0.5422], ["Si", 0.3327, 0.5013, 0.5436], ["Si", 0.4997, 0.8339, 0.5433], ["Si", 0.4992, 0.333, 0.5426], ["Si", 0.6658, 0.6675, 0.5424], ["Si", 0.8325, 0.9998, 0.5427], ["Si", 0.6677, 0.168, 0.5429], ["Si", 0.8335, 0.4992, 0.5429], ["Si", 0.9996, 0.8334, 0.5415], ["Si", 0.0009, 0.3336, 0.5435], ["C", 0.1667, 0.5, 0.529], ["C", 0.3333, 0.8333, 0.529], ["C", 0.1667, 1.0, 0.529], ["C", 0.3333, 0.3333, 0.529], ["C", 0.5, 0.6667, 0.529], ["C", 0.5, 0.1667, 0.529], ["C", 0.6667, 0.5, 0.529], ["C", 0.8333, 0.8333, 0.529], ["C", 0.6667, 1.0, 0.529], ["C", 0.8333, 0.3333, 0.529], ["C", 0.0, 0.6667, 0.529], ["C", 0.0, 0.1667, 0.529], ["Si", 0.1667, 0.5, 0.4877], ["Si", 0.3333, 0.8333, 0.4877], ["Si", 0.1667, 1.0, 0.4877], ["Si", 0.3333, 0.3333, 0.4877], ["Si", 0.5, 0.6667, 0.4877], ["Si", 0.5, 0.1667, 0.4877], ["Si", 0.6667, 0.5, 0.4877], ["Si", 0.8333, 0.8333, 0.4877], ["Si", 0.6667, 1.0, 0.4877], ["Si", 0.8333, 0.3333, 0.4877], ["Si", 0.0, 0.6667, 0.4877], ["Si", 0.0, 0.1667, 0.4877], ["C", 0.1667, 0.6667, 0.474], ["C", 0.3333, 0.0, 0.474], ["C", 0.1667, 0.1667, 0.474], ["C", 0.3333, 0.5, 0.474], ["C", 0.5, 0.8333, 0.474], ["C", 0.5, 0.3333, 0.474], ["C", 0.6667, 0.6667, 0.474], ["C", 0.8333, 0.0, 0.474], ["C", 0.6667, 0.1667, 0.474], ["C", 0.8333, 0.5, 0.474], ["C", 0.0, 0.8333, 0.474], ["C", 0.0, 0.3333, 0.474], ["Si", 0.1667, 0.6667, 0.4328], ["Si", 0.3333, 0.0, 0.4328], ["Si", 0.1667, 0.1667, 0.4328], ["Si", 0.3333, 0.5, 0.4328], ["Si", 0.5, 0.8333, 0.4328], ["Si", 0.5, 0.3333, 0.4328], ["Si", 0.6667, 0.6667, 0.4328], ["Si", 0.8333, 0.0, 0.4328], ["Si", 0.6667, 0.1667, 0.4328], ["Si", 0.8333, 0.5, 0.4328], ["Si", 0.0, 0.8333, 0.4328], ["Si", 0.0, 0.3333, 0.4328], ["C", 1.0, 0.5, 0.4192], ["C", 0.1667, 0.8333, 0.4192], ["C", 0.0, 0.0, 0.4192], ["C", 0.1667, 0.3333, 0.4192], ["C", 0.3333, 0.6667, 0.4192], ["C", 0.3333, 0.1667, 0.4192], ["C", 0.5, 0.5, 0.4192], ["C", 0.6667, 0.8333, 0.4192], ["C", 0.5, 1.0, 0.4192], ["C", 0.6667, 0.3333, 0.4192], ["C", 0.8333, 0.6667, 0.4192], ["C", 0.8333, 0.1667, 0.4192], ["Si", 1.0, 0.5, 0.3779], ["Si", 0.1667, 0.8333, 0.3779], ["Si", 0.0, 0.0, 0.3779], ["Si", 0.1667, 0.3333, 0.3779], ["Si", 0.3333, 0.6667, 0.3779], ["Si", 0.3333, 0.1667, 0.3779], ["Si", 0.5, 0.5, 0.3779], ["Si", 0.6667, 0.8333, 0.3779], ["Si", 0.5, 1.0, 0.3779], ["Si", 0.6667, 0.3333, 0.3779], ["Si", 0.8333, 0.6667, 0.3779], ["Si", 0.8333, 0.1667, 0.3779], ["C", 0.1667, 0.6667, 0.3642], ["C", 0.3333, 0.0, 0.3642], ["C", 0.1667, 0.1667, 0.3642], ["C", 0.3333, 0.5, 0.3642], ["C", 0.5, 0.8333, 0.3642], ["C", 0.5, 0.3333, 0.3642], ["C", 0.6667, 0.6667, 0.3642], ["C", 0.8333, 0.0, 0.3642], ["C", 0.6667, 0.1667, 0.3642], ["C", 0.8333, 0.5, 0.3642], ["C", 0.0, 0.8333, 0.3642], ["C", 0.0, 0.3333, 0.3642], ["H", 0.1667, 0.6667, 0.3408], ["H", 0.3333, 0.0, 0.3408], ["H", 0.1667, 0.1667, 0.3408], ["H", 0.3333, 0.5, 0.3408], ["H", 0.5, 0.8333, 0.3408], ["H", 0.5, 0.3333, 0.3408], ["H", 0.6667, 0.6667, 0.3408], ["H", 0.8333, 0.0, 0.3408], ["H", 0.6667, 0.1667, 0.3408], ["H", 0.8333, 0.5, 0.3408], ["H", 0.0, 0.8333, 0.3408], ["H", 0.0, 0.3333, 0.3408], ["Si", 0.9997, 0.4991, 0.9999], ["Si", 0.1671, 0.8336, 0.9981], ["Si", 0.9989, 0.9973, 0.0012], ["Si", 0.1669, 0.3392, 0.9998], ["Si", 0.3356, 0.6695, 0.9972], ["Si", 0.3367, 0.168, 0.0069], ["Si", 0.4997, 0.5019, 0.9986], ["Si", 0.6695, 0.8339, 0.0022], ["Si", 0.5051, 0.0015, 0.9999], ["Si", 0.6698, 0.3352, 0.9982], ["Si", 0.8346, 0.6707, 0.0017], ["Si", 0.8359, 0.1686, 0.0028], ["C", 0.1675, 0.6666, 0.0122], ["C", 0.3357, 0.0001, 0.0133], ["C", 0.1676, 0.1691, 0.0119], ["C", 0.3332, 0.5022, 0.0128], ["C", 0.5009, 0.833, 0.0135], ["C", 0.5029, 0.3356, 0.0132], ["C", 0.6663, 0.6659, 0.0144], ["C", 0.8355, 0.0021, 0.0152], ["C", 0.6686, 0.1691, 0.0137], ["C", 0.8351, 0.5025, 0.0131], ["C", 0.0032, 0.8347, 0.0144], ["C", 0.0017, 0.3353, 0.0147], ["Si", 0.1666, 0.6663, 0.0541], ["Si", 0.3337, 0.9994, 0.0554], ["Si", 0.1665, 0.1674, 0.0554], ["Si", 0.3332, 0.5013, 0.0544], ["Si", 0.4998, 0.8327, 0.0548], ["Si", 0.5012, 0.3343, 0.0553], ["Si", 0.6661, 0.6664, 0.0553], ["Si", 0.8332, 1.0, 0.0559], ["Si", 0.6669, 0.1671, 0.055], ["Si", 0.8341, 0.5005, 0.0547], ["Si", 0.0005, 0.8329, 0.0552], ["Si", 0.0007, 0.3345, 0.0556], ["C", 0.1667, 0.5, 0.0685], ["C", 0.3333, 0.8333, 0.0685], ["C", 0.1667, 1.0, 0.0685], ["C", 0.3333, 0.3333, 0.0685], ["C", 0.5, 0.6667, 0.0685], ["C", 0.5, 0.1667, 0.0685], ["C", 0.6667, 0.5, 0.0685], ["C", 0.8333, 0.8333, 0.0685], ["C", 0.6667, 1.0, 0.0685], ["C", 0.8333, 0.3333, 0.0685], ["C", 0.0, 0.6667, 0.0685], ["C", 0.0, 0.1667, 0.0685], ["Si", 0.1667, 0.5, 0.1098], ["Si", 0.3333, 0.8333, 0.1098], ["Si", 0.1667, 1.0, 0.1098], ["Si", 0.3333, 0.3333, 0.1098], ["Si", 0.5, 0.6667, 0.1098], ["Si", 0.5, 0.1667, 0.1098], ["Si", 0.6667, 0.5, 0.1098], ["Si", 0.8333, 0.8333, 0.1098], ["Si", 0.6667, 1.0, 0.1098], ["Si", 0.8333, 0.3333, 0.1098], ["Si", 0.0, 0.6667, 0.1098], ["Si", 0.0, 0.1667, 0.1098], ["C", 0.1667, 0.6667, 0.1236], ["C", 0.3333, 0.0, 0.1236], ["C", 0.1667, 0.1667, 0.1236], ["C", 0.3333, 0.5, 0.1236], ["C", 0.5, 0.8333, 0.1236], ["C", 0.5, 0.3333, 0.1236], ["C", 0.6667, 0.6667, 0.1236], ["C", 0.8333, 0.0, 0.1236], ["C", 0.6667, 0.1667, 0.1236], ["C", 0.8333, 0.5, 0.1236], ["C", 0.0, 0.8333, 0.1236], ["C", 0.0, 0.3333, 0.1236], ["Si", 0.1667, 0.6667, 0.1647], ["Si", 0.3333, 0.0, 0.1647], ["Si", 0.1667, 0.1667, 0.1647], ["Si", 0.3333, 0.5, 0.1647], ["Si", 0.5, 0.8333, 0.1647], ["Si", 0.5, 0.3333, 0.1647], ["Si", 0.6667, 0.6667, 0.1647], ["Si", 0.8333, 0.0, 0.1647], ["Si", 0.6667, 0.1667, 0.1647], ["Si", 0.8333, 0.5, 0.1647], ["Si", 0.0, 0.8333, 0.1647], ["Si", 0.0, 0.3333, 0.1647], ["C", 1.0, 0.5, 0.1783], ["C", 0.1667, 0.8333, 0.1783], ["C", 0.0, 0.0, 0.1783], ["C", 0.1667, 0.3333, 0.1783], ["C", 0.3333, 0.6667, 0.1783], ["C", 0.3333, 0.1667, 0.1783], ["C", 0.5, 0.5, 0.1783], ["C", 0.6667, 0.8333, 0.1783], ["C", 0.5, 1.0, 0.1783], ["C", 0.6667, 0.3333, 0.1783], ["C", 0.8333, 0.6667, 0.1783], ["C", 0.8333, 0.1667, 0.1783], ["Si", 1.0, 0.5, 0.2196], ["Si", 0.1667, 0.8333, 0.2196], ["Si", 0.0, 0.0, 0.2196], ["Si", 0.1667, 0.3333, 0.2196], ["Si", 0.3333, 0.6667, 0.2196], ["Si", 0.3333, 0.1667, 0.2196], ["Si", 0.5, 0.5, 0.2196], ["Si", 0.6667, 0.8333, 0.2196], ["Si", 0.5, 1.0, 0.2196], ["Si", 0.6667, 0.3333, 0.2196], ["Si", 0.8333, 0.6667, 0.2196], ["Si", 0.8333, 0.1667, 0.2196], ["C", 0.1667, 0.6667, 0.2334], ["C", 0.3333, 0.0, 0.2334], ["C", 0.1667, 0.1667, 0.2334], ["C", 0.3333, 0.5, 0.2334], ["C", 0.5, 0.8333, 0.2334], ["C", 0.5, 0.3333, 0.2334], ["C", 0.6667, 0.6667, 0.2334], ["C", 0.8333, 0.0, 0.2334], ["C", 0.6667, 0.1667, 0.2334], ["C", 0.8333, 0.5, 0.2334], ["C", 0.0, 0.8333, 0.2334], ["C", 0.0, 0.3333, 0.2334], ["H", 0.1667, 0.6667, 0.2567], ["H", 0.3333, 0.0, 0.2567], ["H", 0.1667, 0.1667, 0.2567], ["H", 0.3333, 0.5, 0.2567], ["H", 0.5, 0.8333, 0.2567], ["H", 0.5, 0.3333, 0.2567], ["H", 0.6667, 0.6667, 0.2567], ["H", 0.8333, 0.0, 0.2567], ["H", 0.6667, 0.1667, 0.2567], ["H", 0.8333, 0.5, 0.2567], ["H", 0.0, 0.8333, 0.2567], ["H", 0.0, 0.3333, 0.2567], ["Mg", 0.8307, 0.4295, 0.7725], ["O", 0.9837, 0.8226, 0.7841], ["O", 0.9328, 0.0134, 0.7375], ["Mg", 0.8131, 0.5109, 0.9416], ["O", 0.1607, 0.3204, 0.758], ["O", 0.4536, 0.6683, 0.684], ["N", 0.7954, 0.0591, 0.694], ["O", 0.5095, 0.0369, 0.6324], ["O", 0.9637, 0.5692, 0.8338], ["Si", 0.7653, 0.3528, 0.716], ["O", 0.9678, 0.2952, 0.9154], ["O", 0.1308, 0.3907, 0.7068], ["Si", 0.0572, 0.7649, 0.761], ["Mg", 0.8267, 0.6496, 0.7097], ["Si", 0.3538, 0.0354, 0.7648], ["Mg", 0.5758, 0.2104, 0.8352], ["O", 0.5171, 0.4894, 0.7898], ["N", 0.836, 0.679, 0.6319], ["O", 0.7209, 0.4595, 0.7341], ["Mg", 0.3673, 0.5238, 0.9383], ["Mg", 0.3409, 0.8599, 0.9411], ["Si", 0.7773, 0.9323, 0.7181], ["Si", 0.2504, 0.223, 0.6571], ["N", 0.1155, 0.1207, 0.8846], ["O", 0.1438, 0.4954, 0.8077], ["O", 0.6786, 0.3454, 0.9637], ["Si", 0.367, 0.749, 0.6724], ["O", 0.7177, 0.8896, 0.8], ["O", 0.1473, 0.8419, 0.6307], ["O", 0.8347, 0.6902, 0.9654], ["O", 0.5453, 0.3915, 0.8437], ["O", 0.0314, 0.3751, 0.8581], ["O", 0.9982, 0.4948, 0.6356], ["Mg", 0.1442, 0.3214, 0.8875], ["O", 0.4042, 0.4424, 0.7298], ["O", 0.1817, 0.307, 0.6363], ["O", 0.5127, 0.5073, 0.6334], ["Si", 0.9969, 0.0038, 0.8613], ["O", 0.676, 0.0962, 0.817], ["Mg", 0.0745, 0.4902, 0.6774], ["O", 0.406, 0.7862, 0.8042], ["N", 0.8295, 0.851, 0.9157], ["O", 0.9904, 0.9737, 0.6327], ["O", 0.513, 0.9962, 0.9649], ["O", 0.9375, 0.8227, 0.8666], ["O", 0.6715, 0.5252, 0.6778], ["O", 0.3159, 0.6095, 0.7453], ["Mg", 0.5887, 0.685, 0.8079], ["O", 0.318, 0.1463, 0.7458], ["Si", 0.6241, 0.468, 0.8133], ["Mg", 0.1135, 0.3073, 0.8011], ["O", 0.9931, 0.7795, 0.6759], ["Mg", 0.6824, 0.0074, 0.9457], ["N", 0.204, 0.6986, 0.6875], ["Si", 0.5197, 0.0025, 0.8864], ["O", 0.6048, 0.9491, 0.9086], ["O", 0.4842, 0.8856, 0.8599], ["O", 0.8351, 0.2953, 0.7407], ["Si", 0.9916, 0.8204, 0.6421], ["O", 0.8512, 0.177, 0.966], ["O", 0.2547, 0.9776, 0.6941], ["N", 0.4122, 0.2895, 0.6741], ["Si", 0.1382, 0.8059, 0.6969], ["Si", 0.0818, 0.5229, 0.8384], ["O", 0.4933, 0.4997, 0.9642], ["O", 0.3502, 0.0809, 0.7985], ["Mg", 0.1324, 0.0358, 0.7177], ["O", 0.9807, 0.9793, 0.9661], ["Si", 0.3896, 0.7423, 0.839], ["Mg", 0.84, 0.5123, 0.6535], ["Si", 0.7925, 0.042, 0.8205], ["Mg", 0.9447, 0.1037, 0.6609], ["Mg", 0.6812, 0.8566, 0.8821], ["N", 0.0321, 0.7936, 0.7265], ["O", 0.3408, 0.6755, 0.9614], ["O", 0.6607, 0.6636, 0.88], ["O", 0.6347, 0.8907, 0.74], ["O", 0.9347, 0.1322, 0.7997], ["O", 0.9817, 0.4656, 0.9632], ["Si", 0.9883, 0.3222, 0.9493], ["Mg", 0.8482, 0.2218, 0.8751], ["O", 0.6653, 0.8445, 0.6349], ["O", 0.2945, 0.1363, 0.6318], ["O", 0.8355, 0.1572, 0.6341], ["O", 0.699, 0.8476, 0.9663], ["O", 0.729, 0.7669, 0.7067], ["Si", 0.2596, 0.1143, 0.8241], ["Mg", 0.4799, 0.504, 0.868], ["O", 0.5047, 0.0472, 0.7562], ["O", 0.6371, 0.1639, 0.8752], ["O", 0.1221, 0.1366, 0.6806], ["O", 0.74, 0.6383, 0.8182], ["Mg", 0.4099, 0.0689, 0.6655], ["O", 0.3769, 0.9788, 0.9046], ["Mg", 0.4941, 0.3273, 0.7159], ["O", 0.18, 0.8424, 0.9636], ["Mg", 0.9137, 0.9568, 0.7798], ["O", 0.3415, 0.7018, 0.6366], ["O", 0.6105, 0.2234, 0.7031], ["O", 0.1431, 0.3436, 0.9635], ["Mg", 0.2302, 0.6544, 0.7787], ["O", 0.0842, 0.9954, 0.8299], ["O", 0.8819, 0.4523, 0.6912], ["Mg", 0.6339, 0.6933, 0.6635], ["Mg", 0.9431, 0.7351, 0.8265], ["Si", 0.25, 0.4451, 0.7329], ["O", 0.3563, 0.1118, 0.8509], ["Si", 0.8417, 0.8399, 0.9502], ["Mg", 0.9649, 0.223, 0.728], ["O", 0.2573, 0.2537, 0.8111], ["O", 0.0223, 0.6033, 0.7688], ["O", 0.4778, 0.9219, 0.6811], ["O", 0.8523, 0.5992, 0.9056], ["Mg", 0.5092, 0.6767, 0.7251], ["Mg", 0.2726, 0.0754, 0.8889], ["Mg", 0.3524, 0.3247, 0.7719], ["Si", 0.5544, 0.4095, 0.6551], ["Mg", 0.5739, 0.9508, 0.7831], ["O", 0.6784, 0.3599, 0.8011], ["Mg", 0.6566, 0.0113, 0.6558], ["Mg", 0.5866, 0.0339, 0.7174], ["N", 0.8423, 0.0238, 0.8553], ["Si", 0.8208, 0.7192, 0.893], ["O", 0.6503, 0.3543, 0.6347], ["O", 0.2279, 0.665, 0.8525], ["O", 0.3364, 0.4624, 0.8993], ["O", 0.2378, 0.8594, 0.7652], ["O", 0.4652, 0.645, 0.8418]]}, "structure_after_r2scan": {"lattice_angstrom": [[9.228, 5.328, 0.0], [-9.228, 5.328, 0.0], [0.0, 0.0, 45.863]], "sites_fractional": [["Si", 0.0007, 0.4979, 0.5995], ["Si", 0.1645, 0.8324, 0.5952], ["Si", 0.995, 0.9943, 0.5955], ["Si", 0.1691, 0.3287, 0.5995], ["Si", 0.335, 0.6749, 0.6006], ["Si", 0.3238, 0.1577, 0.596], ["Si", 0.5003, 0.5015, 0.5968], ["Si", 0.6647, 0.834, 0.5988], ["Si", 0.5009, 0.0063, 0.5978], ["Si", 0.6623, 0.3335, 0.5972], ["Si", 0.8296, 0.6656, 0.5952], ["Si", 0.8345, 0.1659, 0.5987], ["C", 0.1662, 0.6651, 0.5847], ["C", 0.3324, 0.9983, 0.5829], ["C", 0.162, 0.1638, 0.5832], ["C", 0.332, 0.5021, 0.5865], ["C", 0.4997, 0.8366, 0.5848], ["C", 0.4939, 0.3299, 0.5841], ["C", 0.6628, 0.667, 0.5831], ["C", 0.831, 0.9986, 0.5838], ["C", 0.6695, 0.1706, 0.5843], ["C", 0.832, 0.497, 0.584], ["C", 0.9983, 0.8322, 0.5814], ["C", 0.0033, 0.3324, 0.5857], ["Si", 0.1668, 0.6659, 0.5432], ["Si", 0.3334, 0.9995, 0.5422], ["Si", 0.1653, 0.1663, 0.5423], ["Si", 0.3326, 0.5008, 0.5437], ["Si", 0.4997, 0.8337, 0.5434], ["Si", 0.499, 0.3325, 0.5427], ["Si", 0.6657, 0.6672, 0.5425], ["Si", 0.8325, 0.9995, 0.5428], ["Si", 0.6678, 0.1677, 0.543], ["Si", 0.8334, 0.4989, 0.5429], ["Si", 0.9996, 0.8332, 0.5415], ["Si", 0.0009, 0.3331, 0.5436], ["C", 0.1667, 0.5, 0.529], ["C", 0.3333, 0.8333, 0.529], ["C", 0.1667, 1.0, 0.529], ["C", 0.3333, 0.3333, 0.529], ["C", 0.5, 0.6667, 0.529], ["C", 0.5, 0.1667, 0.529], ["C", 0.6667, 0.5, 0.529], ["C", 0.8333, 0.8333, 0.529], ["C", 0.6667, 1.0, 0.529], ["C", 0.8333, 0.3333, 0.529], ["C", 0.0, 0.6667, 0.529], ["C", 0.0, 0.1667, 0.529], ["Si", 0.1667, 0.5, 0.4877], ["Si", 0.3333, 0.8333, 0.4877], ["Si", 0.1667, 1.0, 0.4877], ["Si", 0.3333, 0.3333, 0.4877], ["Si", 0.5, 0.6667, 0.4877], ["Si", 0.5, 0.1667, 0.4877], ["Si", 0.6667, 0.5, 0.4877], ["Si", 0.8333, 0.8333, 0.4877], ["Si", 0.6667, 1.0, 0.4877], ["Si", 0.8333, 0.3333, 0.4877], ["Si", 0.0, 0.6667, 0.4877], ["Si", 0.0, 0.1667, 0.4877], ["C", 0.1667, 0.6667, 0.474], ["C", 0.3333, 0.0, 0.474], ["C", 0.1667, 0.1667, 0.474], ["C", 0.3333, 0.5, 0.474], ["C", 0.5, 0.8333, 0.474], ["C", 0.5, 0.3333, 0.474], ["C", 0.6667, 0.6667, 0.474], ["C", 0.8333, 0.0, 0.474], ["C", 0.6667, 0.1667, 0.474], ["C", 0.8333, 0.5, 0.474], ["C", 0.0, 0.8333, 0.474], ["C", 0.0, 0.3333, 0.474], ["Si", 0.1667, 0.6667, 0.4328], ["Si", 0.3333, 0.0, 0.4328], ["Si", 0.1667, 0.1667, 0.4328], ["Si", 0.3333, 0.5, 0.4328], ["Si", 0.5, 0.8333, 0.4328], ["Si", 0.5, 0.3333, 0.4328], ["Si", 0.6667, 0.6667, 0.4328], ["Si", 0.8333, 0.0, 0.4328], ["Si", 0.6667, 0.1667, 0.4328], ["Si", 0.8333, 0.5, 0.4328], ["Si", 0.0, 0.8333, 0.4328], ["Si", 0.0, 0.3333, 0.4328], ["C", 1.0, 0.5, 0.4192], ["C", 0.1667, 0.8333, 0.4192], ["C", 0.0, 0.0, 0.4192], ["C", 0.1667, 0.3333, 0.4192], ["C", 0.3333, 0.6667, 0.4192], ["C", 0.3333, 0.1667, 0.4192], ["C", 0.5, 0.5, 0.4192], ["C", 0.6667, 0.8333, 0.4192], ["C", 0.5, 1.0, 0.4192], ["C", 0.6667, 0.3333, 0.4192], ["C", 0.8333, 0.6667, 0.4192], ["C", 0.8333, 0.1667, 0.4192], ["Si", 1.0, 0.5, 0.3779], ["Si", 0.1667, 0.8333, 0.3779], ["Si", 0.0, 0.0, 0.3779], ["Si", 0.1667, 0.3333, 0.3779], ["Si", 0.3333, 0.6667, 0.3779], ["Si", 0.3333, 0.1667, 0.3779], ["Si", 0.5, 0.5, 0.3779], ["Si", 0.6667, 0.8333, 0.3779], ["Si", 0.5, 1.0, 0.3779], ["Si", 0.6667, 0.3333, 0.3779], ["Si", 0.8333, 0.6667, 0.3779], ["Si", 0.8333, 0.1667, 0.3779], ["C", 0.1667, 0.6667, 0.3642], ["C", 0.3333, 0.0, 0.3642], ["C", 0.1667, 0.1667, 0.3642], ["C", 0.3333, 0.5, 0.3642], ["C", 0.5, 0.8333, 0.3642], ["C", 0.5, 0.3333, 0.3642], ["C", 0.6667, 0.6667, 0.3642], ["C", 0.8333, 0.0, 0.3642], ["C", 0.6667, 0.1667, 0.3642], ["C", 0.8333, 0.5, 0.3642], ["C", 0.0, 0.8333, 0.3642], ["C", 0.0, 0.3333, 0.3642], ["H", 0.1667, 0.6667, 0.3408], ["H", 0.3333, 0.0, 0.3408], ["H", 0.1667, 0.1667, 0.3408], ["H", 0.3333, 0.5, 0.3408], ["H", 0.5, 0.8333, 0.3408], ["H", 0.5, 0.3333, 0.3408], ["H", 0.6667, 0.6667, 0.3408], ["H", 0.8333, 0.0, 0.3408], ["H", 0.6667, 0.1667, 0.3408], ["H", 0.8333, 0.5, 0.3408], ["H", 0.0, 0.8333, 0.3408], ["H", 0.0, 0.3333, 0.3408], ["Si", 0.9992, 0.4969, 0.9997], ["Si", 0.1664, 0.8325, 0.9981], ["Si", 0.9983, 0.9957, 0.0011], ["Si", 0.1657, 0.3367, 0.9996], ["Si", 0.3348, 0.6676, 0.9968], ["Si", 0.3364, 0.1668, 0.0064], ["Si", 0.4986, 0.5001, 0.9983], ["Si", 0.6691, 0.8325, 0.0017], ["Si", 0.5058, 0.0002, 0.999], ["Si", 0.669, 0.3341, 0.9977], ["Si", 0.834, 0.6698, 0.0015], ["Si", 0.8341, 0.1658, 0.002], ["C", 0.1669, 0.665, 0.0121], ["C", 0.3361, 0.9992, 0.0131], ["C", 0.167, 0.1676, 0.0121], ["C", 0.3322, 0.5004, 0.0127], ["C", 0.5006, 0.8318, 0.0132], ["C", 0.5024, 0.3346, 0.0131], ["C", 0.6655, 0.6647, 0.0143], ["C", 0.8348, 0.0008, 0.015], ["C", 0.668, 0.1678, 0.0134], ["C", 0.835, 0.5016, 0.0129], ["C", 0.0027, 0.8336, 0.0145], ["C", 0.0002, 0.3327, 0.0145], ["Si", 0.1663, 0.6658, 0.0539], ["Si", 0.334, 0.9994, 0.0551], ["Si", 0.1664, 0.1671, 0.0553], ["Si", 0.3329, 0.5009, 0.0541], ["Si", 0.4999, 0.8325, 0.0544], ["Si", 0.5011, 0.3339, 0.055], ["Si", 0.6658, 0.6661, 0.055], ["Si", 0.833, 0.9997, 0.0555], ["Si", 0.6668, 0.1668, 0.0546], ["Si", 0.8341, 0.5004, 0.0545], ["Si", 0.0004, 0.8326, 0.0551], ["Si", 0.0003, 0.334, 0.0553], ["C", 0.1667, 0.5, 0.0685], ["C", 0.3333, 0.8333, 0.0685], ["C", 0.1667, 1.0, 0.0685], ["C", 0.3333, 0.3333, 0.0685], ["C", 0.5, 0.6667, 0.0685], ["C", 0.5, 0.1667, 0.0685], ["C", 0.6667, 0.5, 0.0685], ["C", 0.8333, 0.8333, 0.0685], ["C", 0.6667, 1.0, 0.0685], ["C", 0.8333, 0.3333, 0.0685], ["C", 0.0, 0.6667, 0.0685], ["C", 0.0, 0.1667, 0.0685], ["Si", 0.1667, 0.5, 0.1098], ["Si", 0.3333, 0.8333, 0.1098], ["Si", 0.1667, 1.0, 0.1098], ["Si", 0.3333, 0.3333, 0.1098], ["Si", 0.5, 0.6667, 0.1098], ["Si", 0.5, 0.1667, 0.1098], ["Si", 0.6667, 0.5, 0.1098], ["Si", 0.8333, 0.8333, 0.1098], ["Si", 0.6667, 1.0, 0.1098], ["Si", 0.8333, 0.3333, 0.1098], ["Si", 0.0, 0.6667, 0.1098], ["Si", 0.0, 0.1667, 0.1098], ["C", 0.1667, 0.6667, 0.1236], ["C", 0.3333, 0.0, 0.1236], ["C", 0.1667, 0.1667, 0.1236], ["C", 0.3333, 0.5, 0.1236], ["C", 0.5, 0.8333, 0.1236], ["C", 0.5, 0.3333, 0.1236], ["C", 0.6667, 0.6667, 0.1236], ["C", 0.8333, 0.0, 0.1236], ["C", 0.6667, 0.1667, 0.1236], ["C", 0.8333, 0.5, 0.1236], ["C", 0.0, 0.8333, 0.1236], ["C", 0.0, 0.3333, 0.1236], ["Si", 0.1667, 0.6667, 0.1647], ["Si", 0.3333, 0.0, 0.1647], ["Si", 0.1667, 0.1667, 0.1647], ["Si", 0.3333, 0.5, 0.1647], ["Si", 0.5, 0.8333, 0.1647], ["Si", 0.5, 0.3333, 0.1647], ["Si", 0.6667, 0.6667, 0.1647], ["Si", 0.8333, 0.0, 0.1647], ["Si", 0.6667, 0.1667, 0.1647], ["Si", 0.8333, 0.5, 0.1647], ["Si", 0.0, 0.8333, 0.1647], ["Si", 0.0, 0.3333, 0.1647], ["C", 1.0, 0.5, 0.1783], ["C", 0.1667, 0.8333, 0.1783], ["C", 0.0, 0.0, 0.1783], ["C", 0.1667, 0.3333, 0.1783], ["C", 0.3333, 0.6667, 0.1783], ["C", 0.3333, 0.1667, 0.1783], ["C", 0.5, 0.5, 0.1783], ["C", 0.6667, 0.8333, 0.1783], ["C", 0.5, 1.0, 0.1783], ["C", 0.6667, 0.3333, 0.1783], ["C", 0.8333, 0.6667, 0.1783], ["C", 0.8333, 0.1667, 0.1783], ["Si", 1.0, 0.5, 0.2196], ["Si", 0.1667, 0.8333, 0.2196], ["Si", 0.0, 0.0, 0.2196], ["Si", 0.1667, 0.3333, 0.2196], ["Si", 0.3333, 0.6667, 0.2196], ["Si", 0.3333, 0.1667, 0.2196], ["Si", 0.5, 0.5, 0.2196], ["Si", 0.6667, 0.8333, 0.2196], ["Si", 0.5, 1.0, 0.2196], ["Si", 0.6667, 0.3333, 0.2196], ["Si", 0.8333, 0.6667, 0.2196], ["Si", 0.8333, 0.1667, 0.2196], ["C", 0.1667, 0.6667, 0.2334], ["C", 0.3333, 0.0, 0.2334], ["C", 0.1667, 0.1667, 0.2334], ["C", 0.3333, 0.5, 0.2334], ["C", 0.5, 0.8333, 0.2334], ["C", 0.5, 0.3333, 0.2334], ["C", 0.6667, 0.6667, 0.2334], ["C", 0.8333, 0.0, 0.2334], ["C", 0.6667, 0.1667, 0.2334], ["C", 0.8333, 0.5, 0.2334], ["C", 0.0, 0.8333, 0.2334], ["C", 0.0, 0.3333, 0.2334], ["H", 0.1667, 0.6667, 0.2567], ["H", 0.3333, 0.0, 0.2567], ["H", 0.1667, 0.1667, 0.2567], ["H", 0.3333, 0.5, 0.2567], ["H", 0.5, 0.8333, 0.2567], ["H", 0.5, 0.3333, 0.2567], ["H", 0.6667, 0.6667, 0.2567], ["H", 0.8333, 0.0, 0.2567], ["H", 0.6667, 0.1667, 0.2567], ["H", 0.8333, 0.5, 0.2567], ["H", 0.0, 0.8333, 0.2567], ["H", 0.0, 0.3333, 0.2567], ["Mg", 0.8216, 0.4145, 0.7711], ["O", 0.9778, 0.8083, 0.7835], ["O", 0.9297, 0.0015, 0.7372], ["Mg", 0.8215, 0.5105, 0.942], ["O", 0.1545, 0.308, 0.7573], ["O", 0.4504, 0.6575, 0.6834], ["N", 0.7927, 0.0475, 0.6935], ["O", 0.5095, 0.0335, 0.6324], ["O", 0.9787, 0.5754, 0.8345], ["Si", 0.757, 0.336, 0.7145], ["O", 0.9671, 0.2917, 0.9153], ["O", 0.1266, 0.3785, 0.7059], ["Si", 0.0525, 0.7503, 0.7608], ["Mg", 0.8217, 0.6387, 0.7099], ["Si", 0.3483, 0.0215, 0.7653], ["Mg", 0.5701, 0.2004, 0.835], ["O", 0.5093, 0.4866, 0.7907], ["N", 0.8369, 0.6769, 0.6315], ["O", 0.7118, 0.4421, 0.7327], ["Mg", 0.3722, 0.5266, 0.9374], ["Mg", 0.3376, 0.8577, 0.9409], ["Si", 0.7743, 0.9217, 0.7179], ["Si", 0.2494, 0.2176, 0.6569], ["N", 0.1123, 0.1179, 0.8833], ["O", 0.1389, 0.4822, 0.8073], ["O", 0.6779, 0.3454, 0.9633], ["Si", 0.3641, 0.739, 0.672], ["O", 0.7171, 0.8822, 0.7988], ["O", 0.1463, 0.8391, 0.6305], ["O", 0.8346, 0.6888, 0.9654], ["O", 0.5387, 0.3848, 0.8435], ["O", 0.0244, 0.3614, 0.8575], ["O", 0.9964, 0.4912, 0.6349], ["Mg", 0.1429, 0.3181, 0.8871], ["O", 0.3987, 0.4288, 0.7296], ["O", 0.1807, 0.3028, 0.6361], ["O", 0.5131, 0.5027, 0.6331], ["Si", 0.9923, 0.9967, 0.8609], ["O", 0.6717, 0.0863, 0.8162], ["Mg", 0.0705, 0.4791, 0.6767], ["O", 0.4091, 0.7608, 0.8046], ["N", 0.8311, 0.8512, 0.9156], ["O", 0.9895, 0.9702, 0.6325], ["O", 0.5152, 0.9925, 0.964], ["O", 0.9339, 0.8169, 0.8666], ["O", 0.6735, 0.5205, 0.6769], ["O", 0.3102, 0.597, 0.7444], ["Mg", 0.5847, 0.683, 0.8091], ["O", 0.3135, 0.1327, 0.746], ["Si", 0.6187, 0.4629, 0.8134], ["Mg", 0.1091, 0.2953, 0.8005], ["O", 0.9919, 0.7731, 0.6757], ["Mg", 0.6776, 0.995, 0.9423], ["N", 0.1997, 0.6882, 0.6862], ["Si", 0.5113, 0.9969, 0.8856], ["O", 0.5865, 0.9221, 0.9053], ["O", 0.4502, 0.8998, 0.8562], ["O", 0.8241, 0.277, 0.7395], ["Si", 0.9915, 0.8173, 0.6422], ["O", 0.8476, 0.1716, 0.9652], ["O", 0.2532, 0.9681, 0.6941], ["N", 0.4115, 0.2848, 0.6737], ["Si", 0.1365, 0.796, 0.6967], ["Si", 0.0834, 0.512, 0.8385], ["O", 0.4916, 0.4967, 0.964], ["O", 0.3444, 0.0659, 0.799], ["Mg", 0.1278, 0.0238, 0.7175], ["O", 0.9808, 0.9784, 0.966], ["Si", 0.395, 0.7444, 0.8404], ["Mg", 0.841, 0.5106, 0.6534], ["Si", 0.789, 0.0329, 0.8196], ["Mg", 0.9443, 0.0994, 0.6611], ["Mg", 0.6711, 0.8259, 0.8795], ["N", 0.0299, 0.7808, 0.7263], ["O", 0.3391, 0.6726, 0.9611], ["O", 0.6674, 0.6356, 0.8848], ["O", 0.6306, 0.8796, 0.7396], ["O", 0.9308, 0.1235, 0.799], ["O", 0.9808, 0.4614, 0.963], ["Si", 0.9865, 0.3169, 0.9491], ["Mg", 0.8448, 0.2048, 0.8744], ["O", 0.6637, 0.8393, 0.6344], ["O", 0.2926, 0.1329, 0.6313], ["O", 0.8351, 0.1526, 0.634], ["O", 0.6985, 0.8451, 0.9658], ["O", 0.7259, 0.7565, 0.7066], ["Si", 0.2547, 0.1046, 0.824], ["Mg", 0.4856, 0.498, 0.8698], ["O", 0.4986, 0.0332, 0.7561], ["O", 0.6376, 0.1577, 0.8758], ["O", 0.1216, 0.1279, 0.6802], ["O", 0.7359, 0.6321, 0.8187], ["Mg", 0.4161, 0.0656, 0.6671], ["O", 0.3776, 0.9837, 0.9057], ["Mg", 0.4863, 0.312, 0.716], ["O", 0.1789, 0.8416, 0.9637], ["Mg", 0.9134, 0.9474, 0.7797], ["O", 0.3413, 0.6961, 0.636], ["O", 0.6019, 0.2063, 0.7013], ["O", 0.1401, 0.3379, 0.9634], ["Mg", 0.2257, 0.6397, 0.7785], ["O", 0.079, 0.9858, 0.8294], ["O", 0.8746, 0.4337, 0.6898], ["Mg", 0.6342, 0.6889, 0.6632], ["Mg", 0.9409, 0.7287, 0.8264], ["Si", 0.2445, 0.4324, 0.7324], ["O", 0.3528, 0.1086, 0.851], ["Si", 0.8431, 0.8386, 0.95], ["Mg", 0.9611, 0.2112, 0.728], ["O", 0.2533, 0.2422, 0.8098], ["O", 0.0154, 0.5873, 0.768], ["O", 0.4756, 0.9112, 0.6807], ["O", 0.8915, 0.6186, 0.9083], ["Mg", 0.5049, 0.6654, 0.7247], ["Mg", 0.27, 0.0747, 0.8889], ["Mg", 0.3503, 0.3176, 0.7716], ["Si", 0.5543, 0.4047, 0.6548], ["Mg", 0.5713, 0.9371, 0.7822], ["O", 0.6714, 0.3547, 0.8003], ["Mg", 0.6558, 0.0048, 0.6557], ["Mg", 0.5825, 0.0203, 0.7175], ["N", 0.835, 0.0102, 0.8545], ["Si", 0.8338, 0.7175, 0.8949], ["O", 0.6504, 0.3512, 0.6341], ["O", 0.2372, 0.6365, 0.8536], ["O", 0.3356, 0.4557, 0.8991], ["O", 0.2332, 0.8446, 0.7657], ["O", 0.5088, 0.6897, 0.8491]]}, "definitions": "The barrier for holes is the channel's valence edge less the insulator's, and that for electrons is the insulator's conduction edge less the channel's. By our own rule, the glass's valence edge passes over one filled level for every 20 anions, which in oxides usually puts it 0.2 to 0.7 eV under the highest, and with nitrogen can put it further. Its conduction edge passes over up to as many empty levels that are spread over fewer than ten atoms.", "run_times": ["r²SCAN and HSE06 on the channel's crystal (8 atoms): 8 s on 16 vCPUs (Intel Xeon).", "melt, quench and vibrations of the glass with PET-MAD, 6 runs (128 atoms): 2,172 to 3,231 s each on 4 vCPUs (AMD EPYC).", "r²SCAN relaxation of the glass in the DFT code, 6 runs (128 atoms): 153 to 487 s each on 16 vCPUs (AMD EPYC, Intel Xeon).", "levels of the glass in the DFT code, once with HSE06 and twice with dielectric-dependent PBE0, 6 runs (128 atoms): 272 to 556 s each on 16 vCPUs (AMD EPYC).", "melt and quench of the insulator on the channel with PET-MAD, 10 runs (296 atoms): 1,374 to 2,069 s each on 16 vCPUs (AMD EPYC).", "r²SCAN relaxation of the stack in the DFT code, 10 runs (392 atoms): 215 to 770 s each on 16 vCPUs (AMD EPYC, Intel Xeon)."]}